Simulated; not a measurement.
{"formula": "ScNb5", "space_group": "Cmmm", "property": "Bader charges", "method": {"name": "r²SCAN, with Bader's analysis of the density", "program": "our DFT code", "known_error": "In our tests on over 100 crystals, our DFT code's and VASP's mean charges of an element differed by 0.01 e in the median, and by about 0.3 e at most, in perchlorates, where our DFT code's match a calculation with all the electrons."}, "notes": ["Sites are numbered by element in the order of the structure's list, and are given only where an element's atoms differ by 0.05 e or more.", "A Bader charge is not an oxidation state: in a salt it's usually smaller, and in an alloy it also counts how the atoms share the space.", "Our own script averages the atoms' charges, and gives any maximum of the density on a bond between two like atoms of a non-metal or metalloid to those atoms.", "Electrons between the atoms, as in an electride, count as an atom's unless the density has a maximum there."], "structure": {"cell": {"a": 4.882, "b": 13.826, "c": 3.341}, "sites": [["Sc", "2a", 0, 0, 0], ["Nb", "2c", 0.5, 0, 0.5], ["Nb", "4i", 0, 0.3356, 0], ["Nb", "4j", 0, 0.1798, 0.5]], "relaxed_in": "r²SCAN", "starting_structure": "a calculated one from the Alexandria database"}, "values": {"mean_charges_e": {"Sc": 1.29, "Nb": -0.26}, "charges_of_unlike_sites_e": {"Nb1": -0.55, "Nb2": -0.19, "Nb3": -0.18}, "mean_basin_volumes_Å3": {"Sc": 11.6, "Nb": 20.2}}, "ground_state": {"method": "r²SCAN", "program": "our DFT code", "energy_above_hull_meV_per_atom": 104, "magnetic_order": "none"}, "run_times": {"this_property": ["Our DFT code, r²SCAN single point with Bader charges (6 atoms, 768 k-points): 24 s on 4 vCPUs (AMD EPYC)."]}}